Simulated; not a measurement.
{"formula": "CoRuGa2", "space_group": "P4/mmm", "property": "electric field gradients and quadrupole couplings", "method": {"name": "r²SCAN", "program": "dft", "known_error": "In our tests on 74 crystals, none a known magnet or with a U, 83 quadrupole couplings lay typically 10% from the measured ones, but small ones can be far off, and in four salts with nearly degenerate d orbitals Fe's Mössbauer splittings were mostly 1.6 to 3 times too large."}, "notes": ["The gradients are for atoms at rest. Vzz is the tensor's principal value of largest size. A coupling is the size of eQVzz/h, for the isotope's tabulated quadrupole moment Q (Stone, IAEA, INDC(NDS)-0833, 2021).", "The gradients are those of the magnetic state, whose order, uneven filling of the orbitals or slight distortion can give a site a gradient or an asymmetry that the structure's symmetry forbids. Where it makes a site's atoms differ, the largest is given. An NQR line leaves out the hyperfine field of that order, which would split it.", "The remaining notes are on the crystal's structure and ground state.", "r²SCAN puts the magnetic metals Cr, Fe and Co too low in energy beside many of their compounds, so one that has been made can seem unstable, most of all where that element is among its competing phases.", "r²SCAN can give a metal moments that are too large, or that the real one lacks, and can choose the wrong order."], "caution": "Some of these results are doubtful; see the notes after them.", "structure": {"cell": {"a": 4.114, "c": 3.007}, "sites": [["Co", "1a", 0, 0, 0], ["Ru", "1c", 0.5, 0.5, 0], ["Ga", "2e", 0, 0.5, 0.5]], "relaxed_in": "r²SCAN", "starting_structure": "a calculated one from the Open Quantum Materials Database"}, "values": {"sites": {"Co": {"Vzz_1e21_V_per_m2": 0.42, "asymmetry": 0.63, "isotope": "59Co", "quadrupole_coupling_size_MHz": 4.25, "highest_NQR_line_MHz": 0.872}, "Ru": {"Vzz_1e21_V_per_m2": -0.87, "asymmetry": 0.47, "isotope": "101Ru", "quadrupole_coupling_size_MHz": 9.65, "highest_NQR_line_MHz": 2.79}, "Ga": {"Vzz_1e21_V_per_m2": 3.61, "asymmetry": 0.61, "Vzz_axis": "at right angles to c", "isotope": "69Ga", "quadrupole_coupling_size_MHz": 14.9, "highest_NQR_line_MHz": 7.92}}}, "ground_state": {"method": "r²SCAN", "program": "dft", "energy_above_hull_meV_per_atom": 57, "magnetic_order": "antiferromagnetic"}, "notes_on_the_results": {"notes": ["By Löwdin's projections, Ga's p orbital along the axis of Vzz holds 0.76 electrons, and the two across it 0.76 each on average. These counts move charge from anions to cations, so they compare only between sites with like neighbours, and to about 0.03 electron. In our tests an imbalance of under 0.2 electron followed the gradient poorly.", "At Co and Ru, a coarser mesh of k-points may change the gradient by up to a quarter, or by 0.04 × 10²¹ V/m² where it is small."]}, "run_times": {"this_property": ["r²SCAN single point with electric field gradients, 2 runs (8 atoms, spin-polarised): 42 s (1,872 k-points) and 64 s (3,724 k-points) on 16 vCPUs (AMD EPYC).", "r²SCAN single point (8 atoms, 864 k-points, spin-polarised): 22 s on 16 vCPUs (Intel Xeon).", "Together these used 34 vCPU-minutes."]}}